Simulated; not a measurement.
{"formula": "LaMn4As12", "space_group": "Im-3", "property": "Bader charges", "method": {"name": "r²SCAN, with Bader's analysis of the density", "program": "our DFT code", "known_error": "In our tests on over 100 crystals, our DFT code's and VASP's mean charges of an element differed by 0.01 e in the median, and by about 0.3 e at most, in perchlorates, where our DFT code's match a calculation with all the electrons."}, "notes": ["A Bader charge is not an oxidation state: in a salt it's usually smaller, and in an alloy it also counts how the atoms share the space.", "Our own script averages the atoms' charges, and gives any maximum of the density on a bond between two like atoms of a non-metal or metalloid to those atoms.", "Electrons between the atoms, as in an electride, count as an atom's unless the density has a maximum there.", "The remaining notes are on the crystal's structure and ground state.", "r²SCAN can give a metal moments that are too large, or that the real one lacks, and can choose the wrong order."], "caution": "The crystal's structure or ground state is in some doubt; see the notes after the results.", "values": {"mean_charges_e": {"La": 1.55, "Mn": 0.77, "As": -0.39}, "mean_basin_volumes_Å3": {"La": 21.1, "Mn": 11.6, "As": 21.6}}, "structure": {"cell": {"a": 8.672}, "sites": [["La", "2a", 0, 0, 0], ["Mn", "8c", 0.25, 0.25, 0.25], ["As", "24g", 0, 0.1431, 0.3447]], "relaxed_in": "r²SCAN", "starting_structure": "a calculated one from the Alexandria database"}, "ground_state": {"method": "r²SCAN", "program": "our DFT code", "energy_above_hull_meV_per_atom": 85, "magnetic_order": "antiferromagnetic"}, "notes_on_the_results": {"notes": ["The remaining notes are on the crystal's structure and ground state.", "In its magnetic order, a distortion strains the crystal by up to 0.6% and shifts atoms by up to 0.02 Å, which is averaged out in the structure that is given."]}, "run_times": {"this_property": ["Our DFT code, r²SCAN single point with Bader charges (34 atoms, 128 k-points, spin-polarised): 3.4 min on 16 vCPUs (Intel Xeon)."]}}